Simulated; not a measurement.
{"formula": "Ce2NiF10·8H2O", "space_group": "P2_1/c", "property": "orbital make-up of the electronic states", "method": {"name": "r²SCAN+U+rVV10 (U = 2.4 eV on Ni), with Löwdin's projections of the states", "program": "our DFT code", "known_error": "In our tests on eleven compounds of Cr to Ni, VASP's U, which acts on other orbitals than our DFT code's, gave the d states 1 to 9 points more of the valence edge, in one made the lowest empty state another band's, and moved the d states' centre up by up to 0.4 eV and the anion's p down by up to 0.6 in the five where those were compared, while another choice of orbitals often changes a share by 10 to 60% of itself."}, "notes": ["Our DFT code projects the states on free atoms' orbitals, made orthogonal by Löwdin's method, and our own script averages over energy, so counts and shares are approximate.", "A shell's centre is the mean energy of the middle 80% of its filled states, over all its element's atoms, and its marks are the means around their 10% and 90% points. Its count includes its share of the bonds, so a formally empty shell has one too.", "What a shell has below the lowest energy that is counted, as in the 2s bands of N, O and F, is left out, so its count can be short.", "Energies are from the valence-band top, and states are counted down to −12 eV. A shell may have gaps between its marks, so its centre is a mean and needn't be a level. Weight in a distant band can pull a mark far out, and the centre too.", "The U lowers the filled states of the shell that it acts on and raises the empty ones, so these figures depend on its size.", "The shares of the highest filled and the lowest empty state are means over any states that are degenerate with them. Those within 0.3 eV can differ, since a flatter band nearby can outweigh that state.", "The rest of the states lies in shells that aren't named, such as most elements' outer s, or in no orbital, as between the atoms. Most metals' empty p shells aren't projected on, so their neighbours' counts and shares take in part of that weight.", "The d shell of Ce is wide enough to take in part of the neighbours' states, so its weight in the filled states can be too high.", "These states are calculated without spin–orbit coupling, which would split Ce 4f.", "The remaining notes are on the crystal's structure and ground state.", "In our tests on five chlorides and bromides, the gap in r²SCAN with a U was up to 1.5 eV too narrow. We have tested no fluoride, whose gap may be several eV too narrow.", "r²SCAN+U+rVV10 can choose the wrong magnetic order, or give one to a crystal that really has none."], "caution": "The crystal's structure or ground state is in some doubt; see the notes after the results.", "values": {"filled_shells": {"Ce 5d": {"electrons_per_atom": 1.1, "centre_eV": -4.2, "lower_mark_eV": -4.9, "upper_mark_eV": -3.1}, "Ce 4f": {"electrons_per_atom": 0.7, "centre_eV": -3.11, "lower_mark_eV": -4.2, "upper_mark_eV": -2.1}, "Ni 3d": {"electrons_per_atom": 8.2, "centre_eV": -1.55, "lower_mark_eV": -4.6, "upper_mark_eV": -0.2}, "O 2p": {"electrons_per_atom": 5.0, "centre_eV": -3.74, "lower_mark_eV": -7.2, "upper_mark_eV": -0.8}, "H 1s": {"electrons_per_atom": 0.3, "centre_eV": -6.72, "lower_mark_eV": -7.4, "upper_mark_eV": -4.1}, "F 2p": {"electrons_per_atom": 5.5, "centre_eV": -3.08, "lower_mark_eV": -4.5, "upper_mark_eV": -2.0}}, "shares_within_0.3_eV_of_the_valence_band_top_percent": {"O 2p": 55, "Ni 3d": 40, "F 2p": 1, "H 1s": 1, "the rest": 3}, "shares_within_0.3_eV_of_the_conduction_band_bottom_percent": {"Ce 4f": 95, "F 2p": 4, "the rest": 1}, "shares_of_the_highest_filled_state_percent": {"O 2p": 64, "Ni 3d": 33, "F 2p": 1, "the rest": 2}, "shares_of_the_lowest_empty_state_percent": {"Ce 4f": 98, "F 2p": 1, "Ce 5d": 1, "the rest": 1}, "other_spins_edge_below_the_valence_band_top_eV": 0.06, "other_spins_edge_above_the_conduction_band_bottom_eV": 0.0, "top_and_bottom_have_opposite_spins": false}, "structure": {"cell": {"a": 10.814, "b": 6.94, "c": 8.74, "beta": 94.61}, "sites": [["Ce", "4e", 0.4529, 0.1542, 0.8231], ["Ni", "2a", 0, 0, 0], ["O", "4e", 0.0279, 0.2233, 0.4303], ["O", "4e", 0.1016, 0.6191, 0.3327], ["O", "4e", 0.1628, 0.014, 0.1365], ["O", "4e", 0.2127, 0.5691, 0.9624], ["H", "4e", 0.0188, 0.6791, 0.1643], ["H", "4e", 0.0991, 0.1378, 0.4506], ["H", "4e", 0.1447, 0.7358, 0.3774], ["H", "4e", 0.1651, 0.5237, 0.3109], ["H", "4e", 0.1838, 0.1361, 0.1881], ["H", "4e", 0.2383, 0.5211, 0.5892], ["H", "4e", 0.2593, 0.5948, 0.0602], ["H", "4e", 0.2778, 0.5379, 0.8954], ["F", "4e", 0.2509, 0.1669, 0.7824], ["F", "4e", 0.3839, 0.6442, 0.2069], ["F", "4e", 0.3847, 0.5644, 0.4982], ["F", "4e", 0.3974, 0.0278, 0.2866], ["F", "4e", 0.4298, 0.2033, 0.5619]], "relaxed_in": "r²SCAN+U+rVV10 (U = 2.4 eV on Ni)", "starting_structure": "a measured one from the Crystallography Open Database"}, "ground_state": {"method": "r²SCAN+U+rVV10", "program": "our DFT code", "energy_above_hull_meV_per_atom": 0, "magnetic_order": "ferromagnetic", "kind_of_order_is_decided_in_this_method": false}, "notes_on_the_results": {"notes": ["The remaining notes are on the crystal's structure and ground state.", "The magnetic order is undecided, since the lowest states are too close to rank with confidence."]}, "run_times": {"this_property": ["Our DFT code, r²SCAN+U+rVV10 single point with density of states (74 atoms, 60 k-points, 336-point k-mesh for the density of states, spin-polarised): 7.7 min on 16 vCPUs (AMD EPYC)."]}}